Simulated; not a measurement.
{"formula": "Ba2LaGaSe5", "space_group": "Cmc2_1", "property": "effective masses", "method": {"name": "r²SCAN+rVV10 without spin–orbit coupling or phonons, as the bare bands' conductivity masses, averaged over each edge's carriers at 300 K", "program": "The DFT code and BoltzTraP2 26.3.1", "known_error": "In our tests against HSE06 with spin–orbit coupling, r²SCAN's mean masses were 8% off for the electrons of 12 semiconductors and 13% off for the holes of nine, which were mostly too light."}, "notes": ["A carrier's mass is the harmonic mean over directions.", "The distance to the next band is the least at one k-point, among the states within 0.1 eV of the edge.", "The remaining notes are on the crystal's structure and ground state.", "The gap in r²SCAN+rVV10 is typically 20 to 30% too narrow, by our tests."], "caution": "The crystal's structure or ground state is in some doubt; see the notes after the results.", "values": {"electron_mass_mₑ": 0.29, "electron_masses_by_direction_mₑ": {"along a": 0.16, "along c": 0.36, "along b": 0.82}, "electron_density_of_states_mass_mₑ": 0.33, "effective_density_of_conduction_states_at_300_K_per_cm3": 4.8e+18, "conduction_bottom_at": "Γ", "distance_to_the_next_conduction_band_eV": 0.47, "hole_mass_mₑ": 0.85, "hole_masses_by_direction_mₑ": {"along b": 0.35, "along a": 2.5, "along c": 3.4}, "hole_density_of_states_mass_mₑ": 1.3, "effective_density_of_valence_states_at_300_K_per_cm3": 3.8e+19, "valence_top_at": "Γ", "distance_to_the_next_valence_band_eV": 0.0}, "structure": {"cell": {"a": 4.285, "b": 18.932, "c": 13.464}, "sites": [["Ba", "4a", 0, 0.1187, 0], ["Ba", "4a", 0, 0.1244, 0.3495], ["La", "4a", 0, 0.1984, 0.6552], ["Ga", "4a", 0, 0.4457, 0.2691], ["Se", "4a", 0, 0.0321, 0.6712], ["Se", "4a", 0, 0.2987, 0.006], ["Se", "4a", 0, 0.3202, 0.3157], ["Se", "4a", 0, 0.3504, 0.6738], ["Se", "4a", 0, 0.4957, 0.9228]], "relaxed_in": "r²SCAN+rVV10", "starting_structure": "a calculated one from the Alexandria database"}, "ground_state": {"method": "r²SCAN+rVV10", "program": "dft", "energy_above_hull_meV_per_atom": 28, "magnetic_order": "none"}, "notes_on_the_results": {"notes": ["The remaining notes are on the crystal's structure and ground state.", "The crystal lies 28 meV per atom above another structure of this formula, one from OQMD in space group Pnma."]}, "run_times": {"this_property": ["r²SCAN+rVV10 single point with band energies, 6 runs (18 atoms, 20 k-points): from 16 s (bands at 28 k-points) to 2.4 min (bands at 320 k-points) on 16 vCPUs (AMD EPYC), summing to 8.0 min.", "BoltzTraP2, band interpolation and Boltzmann transport (18 atoms, 9 bands, 496 irreducible k-points): 14 s on 4 vCPUs (AMD EPYC).", "Together these used 2.1 vCPU-hours."]}}